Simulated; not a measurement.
{"step": "Mo(PF3)2* → Mo(PF3)* + PF3*", "face": "β-Mo₂N(001)", "about": "Part of a network of reactions for the thermal atomic layer deposition of Mo2N on itself. The slab was cut from the crystal at rev-vdW-DF2's lattice (a = 4.244, c = 7.987 Å), and is 10.3 Å thick, with its lowest 67% of atoms held and Mo and N outermost. In rev-vdW-DF2 it had the lowest surface energy of 12 endings with the film's own formula, of 8 low-index faces that aren't polar, each in its smallest cell. In rev-vdW-DF2's tests of this slab with Cl, CO and an adatom, a finer k-mesh than the energies' moved an energy of adsorption by up to 0.03 eV (1.3%), a wider cell (where the site was the same) by 0.01 eV (0.4%), and more held layers by 0.01 eV (0.6%), where the percentages are of those energies' mean size. In rev-vdW-DF2 3.5% of the bulk crystal's phonon modes are imaginary, down to 125i cm⁻¹, so it may distort, though this slab didn't. By that functional's static energies this ending would take up more N wherever the film is stable, so a lone fragment here binds to a face that would probably be partly covered. Vibrations are taken on a rigid slab, so by the reduced mass the stretch of a bond to one of its N, other than H's, can be a quarter or more too low. The film is taken to be this form of the crystal, though it may grow in another, or be amorphous.", "method": "Plane-wave PAW DFT in our DFT code. rev-vdW-DF2 made the structures and vibrations, from starts that learned potentials proposed, and r²SCAN+rVV10, optB88-vdW and RPBE are single points on those structures. optB88-vdW is close kin to rev-vdW-DF2, so their agreement shows little, and RPBE has no dispersion, so it binds large fragments too weakly. A star marks what is adsorbed. Each fragment is alone in its cell on a clean face, where a film that grows is crowded and rough. Energies are electronic, with no zero-point energy unless they say so. The slab is Mo72N36, with its lowest 72 atoms held, in a cell of 1.08 nm² by 27.5 Å, with a dipole correction. Its k-mesh is 2×2 shifted for structures and 3×3 shifted for energies, which are extrapolated from a Gaussian smearing of 0.2 eV. Each energy had a search for lower electronic states. rev-vdW-DF2's also tested for a magnet, and the other methods have spin only where it found one. Wavenumbers are with the slab held still, so by the reduced mass the stretch of a bond to one of its atoms is too low, by up to about half where that atom is much the lighter. Reactants and products are each at their lowest found, and apart, from runs that aren't among those timed here. Atoms count as bonded within 1.22 times the sum of their covalent radii plus 0.1 Å, and hollows of different stacking aren't told apart.", "search": "The learned potential PET-MAD began 36 scans and 80 guesses with the bonds half made, and refined the lowest, which it also tried at 24 other places. Another learned potential climbed from 32 copies of the lowest tops. A second search began from a low pose of Mo(PF3)2* that DFT had relaxed, and DFT also tried pulling that apart. DFT tried 7 of the lowest paths, and a lower one may exist. Moves between sites and conformers are taken to be faster than the step. One calculator jumped between all these structures, which is the likely cause of any warning on its trajectory's energy.", "known_errors": ["Against 15 barriers of small molecules on Ru, Rh, Ir and NiAl, derived from measurements (three are those of functionals that match molecular beams, one of them RPBE), the mean absolute error was 0.41 eV (46% of the mean size) in rev-vdW-DF2, 0.50 (55%) in r²SCAN+rVV10, 0.35 (39%) in optB88-vdW and 0.16 (18%) in RPBE. On average rev-vdW-DF2 put the 7 from the gas 0.56 eV (77%) too low, the 5 splittings on the surface 0.29 eV (31%) too low and the 3 recombinations 0.28 eV (22%) too high. In rev-vdW-DF2, 29 differences between them of over 0.2 eV (0.87 on average) were 58% off, and 86% had the right sign. So rev-vdW-DF2 missed our pass mark (0.2 eV and 25%, with differences under 50% off and 85% right in sign). RPBE met it. Trends between faces are barely tested. No measured case had a halogen, a precursor or a large ligand, or was on Mo or a silicide.", "In all 26 whole reactions that were checked against tabulated enthalpies (of metal halides, carbonyls and RuO₄), all four methods put the way from the gaseous precursor to the film too far uphill, by a mean 1.6 to 1.9 eV a molecule (47% to 57% of the mean size). Their spread doesn't show this error, and how it's shared among the steps is unknown.", "A random 162 steps were searched again on PET-MAD alone, about three times as hard and from another seed. In rev-vdW-DF2 its top was over 0.1 eV lower (about 14% of a typical barrier) in 24, and that much higher in 11. Only 10 of the lower ones were converged saddles that lead to the products, and those were at most 0.5 eV lower.", "As a test of the program alone, VASP made r²SCAN+rVV10 single points on the same structures for 1099 steps of smaller fragments without spin. Its barriers differed from our DFT code's by a mean 0.004 eV (0.6% of their mean size), and by at most 0.03."], "outcome": "On the lowest proposed path DFT found no saddle, and its start relaxed straight to the products. The top is no stationary point: DFT relaxed it with its reacting coordinates held where PET-MAD's path was highest, and with springs on any other bond within the adsorbate that was about to part.", "top_above_the_reactants_eV": {"rev-vdW-DF2": 0.78, "r²SCAN+rVV10": 0.93, "optB88-vdW": 0.78, "RPBE": 0.59, "range": "0.34 eV, 44% of their mean size (0.15 eV without RPBE)"}, "reaction_energy_eV": {"rev-vdW-DF2": 0.4, "r²SCAN+rVV10": 0.55, "optB88-vdW": 0.45, "RPBE": 0.19, "range": "0.36 eV, 91% of their mean size (0.15 eV without RPBE)", "signs": "agree"}, "rates": {"about": "By transition-state theory, at kT/h over the highest in free energy of the top and the two sides, with no tunnelling, diffusion or count of equivalent paths. Where two fragments meet, a constant is per site, and is to be multiplied by both coverages. The adsorbate's atoms vibrate harmonically on a rigid slab, with imaginary modes and those under 50 cm⁻¹ raised to that, which understates the entropy of what is loosely bound.", "°C": [200, 300, 400], "forward": {"rev-vdW-DF2_zero_point_change_to_the_top_eV": 0.0, "rev-vdW-DF2_prefactor_over_the_top_at_300_°C_per_s": "1.3e+13", "log10_rate_constant_per_s": {"rev-vdW-DF2": [4.8, 6.2, 7.3], "r²SCAN+rVV10": [3.2, 4.9, 6.2], "optB88-vdW": [4.8, 6.3, 7.3], "RPBE": [6.8, 7.9, 8.7], "range": [3.6, 3.0, 2.5], "range_without_RPBE": [1.6, 1.4, 1.1]}}, "backward": {"rev-vdW-DF2_zero_point_change_to_the_top_eV": 0.01, "rev-vdW-DF2_prefactor_over_the_top_at_300_°C_per_s": "4.0e+11", "log10_rate_constant_per_s": {"rev-vdW-DF2": [7.5, 8.2, 8.7], "r²SCAN+rVV10": [7.5, 8.2, 8.7], "optB88-vdW": [8.0, 8.6, 9.1], "RPBE": [7.2, 8.0, 8.5], "range": [0.8, 0.6, 0.6], "range_without_RPBE": [0.5, 0.4, 0.4]}}}, "in_rev-vdW-DF2": {"apart": {"Mo(PF3)2*": "Mo to 3 Mo and 1 N; F to 1 Mo (×4)", "Mo(PF3)*": "Mo to 5 Mo; P to 2 Mo; F to 1 Mo", "PF3*": "F to 1 Mo; P to 2 Mo"}, "along_the_path": {"top": {"eV_against_the_top_on_the_structures_mesh": 0.0, "parting_Mo1–F9_Å": 4.03, "bonded": "Mo to 3 Mo and 1 N; F to 1 Mo (×2); P to 1 Mo"}, "after": {"eV_against_the_top_on_the_structures_mesh": -0.02, "parting_Mo1–F9_Å": 4.15, "bonded": "Mo to 3 Mo and 1 N; F to 1 Mo (×3); P to 1 Mo"}}, "at_the_top": {"bonds_to_the_slab_Å": {"Mo1–N(s)": [2.12], "Mo1–Mo(s)": [2.35, 2.6, 3.36], "F2–Mo(s)": [2.38], "F5–Mo(s)": [2.29], "P7–Mo(s)": [2.37]}, "own_bonds_Å": {"Mo1–P3": 2.27, "F2–P3": 1.69, "P3–F4": 1.6, "P3–F5": 1.71, "F6–P7": 1.58, "P7–F8": 1.59, "P7–F9": 1.6}, "bader_charge_e": -0.52, "bader_charges_e": {"Mo1": 0.32, "F2": -0.8, "P3": 1.76, "F4": -0.79, "F5": -0.79, "F6": -0.8, "P7": 2.19, "F8": -0.8, "F9": -0.82}, "work_function_eV": {"clean": 4.15, "with_it": 4.64}, "d_band_centre_of_the_bonded_atoms_when_clean_eV": -0.3, "largest_move_of_a_slab_atom_Å": 0.26, "wavenumbers_cm-1": "9 35 39 62 77 103 125 140 163 164 169 178 209 237 267 324 327 348 353 467 476 489 531 749 763 787 809", "structure_Å": "Mo1 0.00 0.00 1.63; F2 -1.35 -3.19 2.00; P3 -0.13 -2.11 2.43; F4 -0.15 -2.64 3.94; F5 1.01 -3.31 1.99; F6 3.07 2.89 2.95; P7 4.13 2.12 2.07; F8 5.40 2.39 2.98; F9 3.85 0.65 2.63; Mo(s) 1.25 -0.65 -0.26; N(s) -0.32 1.12 -0.14; Mo(s) -1.75 -0.63 -0.18; Mo(s) 1.29 2.46 -0.26; Mo(s) -1.74 -3.55 -0.33; Mo(s) 1.26 -3.60 -0.27; Mo(s) 4.25 2.42 -0.28"}}, "run_times": ["a search for a fragment's poses with the learned potential PET-MAD (117 atoms): 2,069 s on 16 vCPUs (Intel Xeon).", "a search for a step's saddles with the learned potential PET-MAD, 2 runs (117 atoms): 5,129 to 5,738 s each on 16 vCPUs (AMD EPYC, Intel Xeon).", "rev-vdW-DF2 search for a saddle and its ends in our DFT code, with the learned potential PET-MAD choosing the steps, 5 runs (117 atoms): 697 to 4,028 s each on 16 vCPUs (AMD EPYC, Intel Xeon).", "rev-vdW-DF2 relaxation of a slab in our DFT code (108 atoms): 56 s on 16 vCPUs (AMD EPYC).", "rev-vdW-DF2 single point on a slab in our DFT code, with a search for lower electronic states, 3 runs (108 to 117 atoms): 31 to 1,487 s each on 16 vCPUs (AMD EPYC, Intel Xeon).", "r²SCAN+rVV10 single point on a slab in our DFT code, with a search for lower electronic states, 2 runs (108 to 117 atoms): 227 to 325 s each on 16 vCPUs (AMD EPYC).", "optB88-vdW single point on a slab in our DFT code, with a search for lower electronic states, 2 runs (108 to 117 atoms): 95 to 244 s each on 16 vCPUs (Intel Xeon).", "RPBE single point on a slab in our DFT code, with a search for lower electronic states, 2 runs (108 to 117 atoms): 71 to 122 s each on 16 vCPUs (AMD EPYC, Intel Xeon).", "searches for saddles and their ends with a learned potential, and not DFT (117 atoms): 29 s on one shared H100.", "rev-vdW-DF2 force constants of an adsorbate by finite differences in our DFT code, 2 runs (117 atoms): 499 to 589 s each on 16 vCPUs (AMD EPYC)."]}